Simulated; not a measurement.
{"formula": "Hf3ZrAl8", "space_group": "R3m", "property": "plasma frequency and Fermi velocity", "method": {"name": "r²SCAN", "program": "The DFT code and BoltzTraP2 26.3.1", "known_error": "In our tests on 28 metals, its plasma frequencies missed the measured ones by 13% in the median and were mostly too high, most of all in the magnets Fe and FeSn, at 1.7 and 2.6 times the measured."}, "notes": ["BoltzTraP2 interpolated the bands from 1943 irreducible k-points. The sums over the Fermi surface are at 300 K, without spin–orbit coupling. The plasma frequency is Drude's, unscreened. All electrons are taken to have one mean free path λ, which isn't calculated. Correlations that make electrons heavier are left out."], "structure": {"cell": {"a": 5.269, "c": 25.788}, "sites": [["Hf", "3a", 0, 0, 0], ["Hf", "3a", 0, 0, 0.1249], ["Hf", "3a", 0, 0, 0.4993], ["Zr", "3a", 0, 0, 0.625], ["Al", "3a", 0, 0, 0.3124], ["Al", "3a", 0, 0, 0.8123], ["Al", "9b", 0.1665, 0.8335, 0.3958], ["Al", "9b", 0.1667, 0.8333, 0.8954]], "relaxed_in": "r²SCAN", "starting_structure": "a calculated one from the Alexandria database"}, "values": {"plasma_frequency_eV": 1.91, "rms_fermi_velocity_1e5_m_per_s": 3.46, "resistivity_times_mean_free_path_1e-16_ohm_m2": 54.9, "lowest_plasma_frequency_eV": 1.91, "highest_plasma_frequency_eV": 1.92, "resistivity_times_mean_free_path_along_best_axis_1e-16_ohm_m2": 54.8, "resistivity_times_mean_free_path_along_worst_axis_1e-16_ohm_m2": 55.1}, "ground_state": {"method": "r²SCAN", "program": "dft", "energy_above_hull_meV_per_atom": 5, "magnetic_order": "none"}, "notes_on_the_results": {"notes": ["The plasma frequency is 1.91 eV in the ab plane and 1.92 along c, with a root mean square of 1.91. On their own k-mesh, these sums have 0.20 states per eV and atom at the Fermi level.", "The resistivity times λ is 54.8 × 10⁻¹⁶ Ω m² in the ab plane and 55.1 along c, with a harmonic mean of 54.9."]}, "run_times": {"this_property": ["r²SCAN single point with band energies (12 atoms, 256 k-points, bands at 48 k-points): 28 s on 4 vCPUs (AMD EPYC).", "r²SCAN single point with band energies, 8 runs (12 atoms, 256 k-points): from 17 s (bands at 132 k-points) to 73 s (bands at 1,943 k-points) on 16 vCPUs (AMD EPYC), summing to 4.0 min.", "BoltzTraP2, band interpolation and Boltzmann transport, 5 runs (12 atoms): from 5 s (5 bands, 48 irreducible k-points) to 33 s (6 bands, 1,943 irreducible k-points) on 4 vCPUs (AMD EPYC), summing to 56 s.", "Together these used 70 vCPU-minutes."]}}